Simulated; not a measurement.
{"formula": "Fe2Pt3Au", "space_group": "P4/mmm", "property": "magnetic moments under pressure", "method": {"name": "r²SCAN, from cells of slightly less and more volume with the shape and atoms relaxed, at 0 K", "program": "dft", "known_error": "In our tests of r²SCAN on three strongly magnetic metals, the net moment's fall with pressure was within 12% of the measured one in two of them, but three times too small in YFe₂, and in 29 crystals whose d ln m/d ln V was 1 or more, another meta-GGA found no magnetic order in half, and typically differed by a factor of two in the rest."}, "notes": ["The values leave out spin–orbit coupling.", "The remaining notes are on the crystal's structure and ground state.", "r²SCAN puts the magnetic metals Cr, Fe and Co too low in energy beside many of their compounds, so one that has been made can seem unstable, most of all where that element is among its competing phases.", "r²SCAN can give a metal moments that are too large, or that the real one lacks, and can choose the wrong order."], "caution": "The crystal's structure or ground state is in some doubt; see the notes after the results.", "structure": {"cell": {"a": 2.77, "c": 11.553}, "sites": [["Fe", "2g", 0, 0, 0.1595], ["Pt", "1c", 0.5, 0.5, 0], ["Pt", "2h", 0.5, 0.5, 0.3117], ["Au", "1b", 0, 0, 0.5]], "relaxed_in": "r²SCAN", "starting_structure": "a calculated one from the Alexandria database"}, "values": {"log_moment_slope_with_log_volume": 0.39, "hydrostatic_bulk_modulus_GPa": 206}, "ground_state": {"method": "r²SCAN", "program": "dft", "energy_above_hull_meV_per_atom": 31, "magnetic_order": "ferromagnetic", "kind_of_order_is_decided_in_this_method": false}, "notes_on_the_results": {"notes": ["With 2% less and more volume (steps of 0.02 in ln V), and the shape and atoms relaxed, in the same magnetic order, the pressure changes by +4.34 and −3.90 GPa, which is a bulk modulus of 206 GPa. Each 1% of volume changes a by 0.32% and c by 0.36%.", "The integral of the spin density's size, which is 1.37 μB per atom, changes by −0.81% when squeezed and by +0.75% when stretched, so d ln m/d ln V is 0.39. The net moment changes by −0.057 and +0.050 μB per formula unit.", "The remaining notes are on the crystal's structure and ground state.", "The magnetic order is undecided, since the lowest states are too close to rank with confidence."]}, "run_times": {"this_property": ["r²SCAN relaxation in a fixed cell, 7 runs (6 atoms, 972 k-points, spin-polarised): from 10 s (1 step) to 33 s (3 steps) on 16 vCPUs (Intel Xeon), summing to 2.2 min."]}}